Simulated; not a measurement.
{"material": "amorphous Y₂O₃ on 4H-SiC", "family": "amorphous insulators on GaN and silicon carbide", "design": {"channel": "4H-SiC", "host": "Y", "guest": null, "share": 0.3, "nitrogen": 0}, "what": "one periodic stack of amorphous Y₂O₃ and 4H-SiC(0001), with two interfaces", "formula": "Y36C120H24O66Si120", "method": "Quenched from the melt with the learned potential PET-MAD, and partly relaxed in r²SCAN with the channel's inner planes held. The barriers use this stack's line-up, HSE06 edges for the channel, and dielectric-dependent PBE0 edges for the vibrating glass. The channel is two mirrored halves, whose backs are capped with hydrogen and face each other across a gap.", "check_against_measurements": {"summary": "Barriers for holes were compared with 18 photoemission values from three groups, mostly of simple oxides on GaN. A change of insulator within one group's values was 0.63 eV off, against 1.03 eV for predicting no change, but among the metal oxides alone it was hardly better than predicting no change. Barriers for electrons failed the same check (1.6 eV off, no better than no change), and oxynitrides, the interface's own dipole and the other properties are unchecked.", "properties": {"barrier for holes": {"bar": "missed, with an error in a change of 0.63 eV, where 0.5 was allowed and predicting no change gives 1.03", "least_change_taken_as_resolved": "0.65 eV"}}, "failed": {"barrier for electrons": "an error in a change of 1.63 eV, against a bar of 0.50 and 1.60 for predicting no change"}}, "caveats": ["The hybrid's gaps of these glasses can miss those of real films by about 2 eV either way. Silica's is 9.9 eV against a measured 8.9 (Afanas'ev and Stesmans, 2000), and MgO's barriers on GaN are 2.3 eV for holes and 0.1 for electrons, against a measured 1.2 and 2.8 (Supardan and colleagues, 2019)."], "caution": "Some of these results are doubtful; see the notes after them.", "quench_ps": 13.8, "barriers_ev": {"electrons": -0.026, "holes": 2.35}, "r2scan_gap_at_one_k_point_ev": 1.121, "largest_force_left_ev_angstrom": 0.104, "structure_from_learned_potential": {"lattice_angstrom": [[9.228, 5.328, 0.0], [-9.228, 5.328, 0.0], [0.0, 0.0, 45.175]], "sites_fractional": [["Si", 0.9989, 0.5021, 0.6071], ["Si", 0.1666, 0.833, 0.6075], ["Si", 0.0008, 0.9984, 0.6074], ["Si", 0.1672, 0.3336, 0.6077], ["Si", 0.3302, 0.6647, 0.6075], ["Si", 0.333, 0.1663, 0.6077], ["Si", 0.4981, 0.4986, 0.6073], ["Si", 0.6656, 0.8324, 0.5999], ["Si", 0.5032, 0.0031, 0.6082], ["Si", 0.6673, 0.3351, 0.6067], ["Si", 0.8317, 0.6697, 0.6066], ["Si", 0.8332, 0.1703, 0.6064], ["C", 0.1667, 0.6672, 0.5929], ["C", 0.335, 0.9999, 0.5938], ["C", 0.1661, 0.1666, 0.5932], ["C", 0.332, 0.5001, 0.593], ["C", 0.4981, 0.8336, 0.5932], ["C", 0.4989, 0.3331, 0.5929], ["C", 0.6642, 0.6655, 0.5919], ["C", 0.8338, 0.001, 0.593], ["C", 0.6664, 0.1669, 0.5925], ["C", 0.8333, 0.5025, 0.5927], ["C", 0.0011, 0.834, 0.5927], ["C", 0.001, 0.3352, 0.5932], ["Si", 0.1662, 0.6664, 0.5512], ["Si", 0.3337, 0.0003, 0.5516], ["Si", 0.167, 0.1668, 0.5514], ["Si", 0.3324, 0.4994, 0.5513], ["Si", 0.4989, 0.8334, 0.5505], ["Si", 0.4993, 0.3329, 0.5513], ["Si", 0.6661, 0.6656, 0.5501], ["Si", 0.834, 0.0006, 0.5504], ["Si", 0.6662, 0.1668, 0.551], ["Si", 0.8336, 0.5005, 0.5511], ["Si", 0.0009, 0.8336, 0.5512], ["Si", 0.0004, 0.3341, 0.5513], ["C", 0.1667, 0.5, 0.5371], ["C", 0.3333, 0.8333, 0.5371], ["C", 0.1667, 1.0, 0.5371], ["C", 0.3333, 0.3333, 0.5371], ["C", 0.5, 0.6667, 0.5371], ["C", 0.5, 0.1667, 0.5371], ["C", 0.6667, 0.5, 0.5371], ["C", 0.8333, 0.8333, 0.5371], ["C", 0.6667, 1.0, 0.5371], ["C", 0.8333, 0.3333, 0.5371], ["C", 0.0, 0.6667, 0.5371], ["C", 0.0, 0.1667, 0.5371], ["Si", 0.1667, 0.5, 0.4952], ["Si", 0.3333, 0.8333, 0.4952], ["Si", 0.1667, 1.0, 0.4952], ["Si", 0.3333, 0.3333, 0.4952], ["Si", 0.5, 0.6667, 0.4952], ["Si", 0.5, 0.1667, 0.4952], ["Si", 0.6667, 0.5, 0.4952], ["Si", 0.8333, 0.8333, 0.4952], ["Si", 0.6667, 1.0, 0.4952], ["Si", 0.8333, 0.3333, 0.4952], ["Si", 0.0, 0.6667, 0.4952], ["Si", 0.0, 0.1667, 0.4952], ["C", 0.1667, 0.6667, 0.4812], ["C", 0.3333, 0.0, 0.4812], ["C", 0.1667, 0.1667, 0.4812], ["C", 0.3333, 0.5, 0.4812], ["C", 0.5, 0.8333, 0.4812], ["C", 0.5, 0.3333, 0.4812], ["C", 0.6667, 0.6667, 0.4812], ["C", 0.8333, 0.0, 0.4812], ["C", 0.6667, 0.1667, 0.4812], ["C", 0.8333, 0.5, 0.4812], ["C", 0.0, 0.8333, 0.4812], ["C", 0.0, 0.3333, 0.4812], ["Si", 0.1667, 0.6667, 0.4394], ["Si", 0.3333, 0.0, 0.4394], ["Si", 0.1667, 0.1667, 0.4394], ["Si", 0.3333, 0.5, 0.4394], ["Si", 0.5, 0.8333, 0.4394], ["Si", 0.5, 0.3333, 0.4394], ["Si", 0.6667, 0.6667, 0.4394], ["Si", 0.8333, 0.0, 0.4394], ["Si", 0.6667, 0.1667, 0.4394], ["Si", 0.8333, 0.5, 0.4394], ["Si", 0.0, 0.8333, 0.4394], ["Si", 0.0, 0.3333, 0.4394], ["C", 1.0, 0.5, 0.4256], ["C", 0.1667, 0.8333, 0.4256], ["C", 0.0, 0.0, 0.4256], ["C", 0.1667, 0.3333, 0.4256], ["C", 0.3333, 0.6667, 0.4256], ["C", 0.3333, 0.1667, 0.4256], ["C", 0.5, 0.5, 0.4256], ["C", 0.6667, 0.8333, 0.4256], ["C", 0.5, 1.0, 0.4256], ["C", 0.6667, 0.3333, 0.4256], ["C", 0.8333, 0.6667, 0.4256], ["C", 0.8333, 0.1667, 0.4256], ["Si", 1.0, 0.5, 0.3837], ["Si", 0.1667, 0.8333, 0.3837], ["Si", 0.0, 0.0, 0.3837], ["Si", 0.1667, 0.3333, 0.3837], ["Si", 0.3333, 0.6667, 0.3837], ["Si", 0.3333, 0.1667, 0.3837], ["Si", 0.5, 0.5, 0.3837], ["Si", 0.6667, 0.8333, 0.3837], ["Si", 0.5, 1.0, 0.3837], ["Si", 0.6667, 0.3333, 0.3837], ["Si", 0.8333, 0.6667, 0.3837], ["Si", 0.8333, 0.1667, 0.3837], ["C", 0.1667, 0.6667, 0.3697], ["C", 0.3333, 0.0, 0.3697], ["C", 0.1667, 0.1667, 0.3697], ["C", 0.3333, 0.5, 0.3697], ["C", 0.5, 0.8333, 0.3697], ["C", 0.5, 0.3333, 0.3697], ["C", 0.6667, 0.6667, 0.3697], ["C", 0.8333, 0.0, 0.3697], ["C", 0.6667, 0.1667, 0.3697], ["C", 0.8333, 0.5, 0.3697], ["C", 0.0, 0.8333, 0.3697], ["C", 0.0, 0.3333, 0.3697], ["H", 0.1667, 0.6667, 0.346], ["H", 0.3333, 0.0, 0.346], ["H", 0.1667, 0.1667, 0.346], ["H", 0.3333, 0.5, 0.346], ["H", 0.5, 0.8333, 0.346], ["H", 0.5, 0.3333, 0.346], ["H", 0.6667, 0.6667, 0.346], ["H", 0.8333, 0.0, 0.346], ["H", 0.6667, 0.1667, 0.346], ["H", 0.8333, 0.5, 0.346], ["H", 0.0, 0.8333, 0.346], ["H", 0.0, 0.3333, 0.346], ["Si", 0.0117, 0.5026, 0.0004], ["Si", 0.1691, 0.8354, 0.9992], ["Si", 0.0009, 1.0, 0.9992], ["Si", 0.1667, 0.3309, 0.9993], ["Si", 0.3377, 0.6732, 0.0001], ["Si", 0.3397, 0.1702, 0.0004], ["Si", 0.4948, 0.5004, 0.9992], ["Si", 0.6683, 0.8337, 0.998], ["Si", 0.507, 0.0047, 0.9986], ["Si", 0.6712, 0.3371, 0.002], ["Si", 0.8326, 0.6626, 0.9999], ["Si", 0.837, 0.1694, 0.9981], ["C", 0.1718, 0.6721, 0.0142], ["C", 0.3373, 0.0014, 0.013], ["C", 0.1689, 0.1658, 0.0134], ["C", 0.3308, 0.5013, 0.0136], ["C", 0.5051, 0.8376, 0.0133], ["C", 0.5026, 0.3378, 0.0142], ["C", 0.6661, 0.6659, 0.0128], ["C", 0.8347, 0.0007, 0.0126], ["C", 0.6702, 0.1686, 0.0137], ["C", 0.8408, 0.5021, 0.0142], ["C", 0.0002, 0.8327, 0.0129], ["C", 0.0025, 0.3323, 0.0138], ["Si", 0.1676, 0.6678, 0.0558], ["Si", 0.3342, 1.0, 0.0553], ["Si", 0.1667, 0.1664, 0.0555], ["Si", 0.3326, 0.5001, 0.0555], ["Si", 0.5012, 0.8344, 0.0553], ["Si", 0.5002, 0.3343, 0.0559], ["Si", 0.6664, 0.6667, 0.0552], ["Si", 0.8334, 0.0001, 0.055], ["Si", 0.6673, 0.1664, 0.0555], ["Si", 0.835, 0.5006, 0.0559], ["Si", 1.0, 0.8332, 0.0553], ["Si", 0.0002, 0.3327, 0.0555], ["C", 0.1667, 0.5, 0.0696], ["C", 0.3333, 0.8333, 0.0696], ["C", 0.1667, 1.0, 0.0696], ["C", 0.3333, 0.3333, 0.0696], ["C", 0.5, 0.6667, 0.0696], ["C", 0.5, 0.1667, 0.0696], ["C", 0.6667, 0.5, 0.0696], ["C", 0.8333, 0.8333, 0.0696], ["C", 0.6667, 1.0, 0.0696], ["C", 0.8333, 0.3333, 0.0696], ["C", 0.0, 0.6667, 0.0696], ["C", 0.0, 0.1667, 0.0696], ["Si", 0.1667, 0.5, 0.1115], ["Si", 0.3333, 0.8333, 0.1115], ["Si", 0.1667, 1.0, 0.1115], ["Si", 0.3333, 0.3333, 0.1115], ["Si", 0.5, 0.6667, 0.1115], ["Si", 0.5, 0.1667, 0.1115], ["Si", 0.6667, 0.5, 0.1115], ["Si", 0.8333, 0.8333, 0.1115], ["Si", 0.6667, 1.0, 0.1115], ["Si", 0.8333, 0.3333, 0.1115], ["Si", 0.0, 0.6667, 0.1115], ["Si", 0.0, 0.1667, 0.1115], ["C", 0.1667, 0.6667, 0.1254], ["C", 0.3333, 0.0, 0.1254], ["C", 0.1667, 0.1667, 0.1254], ["C", 0.3333, 0.5, 0.1254], ["C", 0.5, 0.8333, 0.1254], ["C", 0.5, 0.3333, 0.1254], ["C", 0.6667, 0.6667, 0.1254], ["C", 0.8333, 0.0, 0.1254], ["C", 0.6667, 0.1667, 0.1254], ["C", 0.8333, 0.5, 0.1254], ["C", 0.0, 0.8333, 0.1254], ["C", 0.0, 0.3333, 0.1254], ["Si", 0.1667, 0.6667, 0.1672], ["Si", 0.3333, 0.0, 0.1672], ["Si", 0.1667, 0.1667, 0.1672], ["Si", 0.3333, 0.5, 0.1672], ["Si", 0.5, 0.8333, 0.1672], ["Si", 0.5, 0.3333, 0.1672], ["Si", 0.6667, 0.6667, 0.1672], ["Si", 0.8333, 0.0, 0.1672], ["Si", 0.6667, 0.1667, 0.1672], ["Si", 0.8333, 0.5, 0.1672], ["Si", 0.0, 0.8333, 0.1672], ["Si", 0.0, 0.3333, 0.1672], ["C", 1.0, 0.5, 0.181], ["C", 0.1667, 0.8333, 0.181], ["C", 0.0, 0.0, 0.181], ["C", 0.1667, 0.3333, 0.181], ["C", 0.3333, 0.6667, 0.181], ["C", 0.3333, 0.1667, 0.181], ["C", 0.5, 0.5, 0.181], ["C", 0.6667, 0.8333, 0.181], ["C", 0.5, 1.0, 0.181], ["C", 0.6667, 0.3333, 0.181], ["C", 0.8333, 0.6667, 0.181], ["C", 0.8333, 0.1667, 0.181], ["Si", 1.0, 0.5, 0.2229], ["Si", 0.1667, 0.8333, 0.2229], ["Si", 0.0, 0.0, 0.2229], ["Si", 0.1667, 0.3333, 0.2229], ["Si", 0.3333, 0.6667, 0.2229], ["Si", 0.3333, 0.1667, 0.2229], ["Si", 0.5, 0.5, 0.2229], ["Si", 0.6667, 0.8333, 0.2229], ["Si", 0.5, 1.0, 0.2229], ["Si", 0.6667, 0.3333, 0.2229], ["Si", 0.8333, 0.6667, 0.2229], ["Si", 0.8333, 0.1667, 0.2229], ["C", 0.1667, 0.6667, 0.2369], ["C", 0.3333, 0.0, 0.2369], ["C", 0.1667, 0.1667, 0.2369], ["C", 0.3333, 0.5, 0.2369], ["C", 0.5, 0.8333, 0.2369], ["C", 0.5, 0.3333, 0.2369], ["C", 0.6667, 0.6667, 0.2369], ["C", 0.8333, 0.0, 0.2369], ["C", 0.6667, 0.1667, 0.2369], ["C", 0.8333, 0.5, 0.2369], ["C", 0.0, 0.8333, 0.2369], ["C", 0.0, 0.3333, 0.2369], ["H", 0.1667, 0.6667, 0.2606], ["H", 0.3333, 0.0, 0.2606], ["H", 0.1667, 0.1667, 0.2606], ["H", 0.3333, 0.5, 0.2606], ["H", 0.5, 0.8333, 0.2606], ["H", 0.5, 0.3333, 0.2606], ["H", 0.6667, 0.6667, 0.2606], ["H", 0.8333, 0.0, 0.2606], ["H", 0.6667, 0.1667, 0.2606], ["H", 0.8333, 0.5, 0.2606], ["H", 0.0, 0.8333, 0.2606], ["H", 0.0, 0.3333, 0.2606], ["Y", 0.8597, 0.4341, 0.9363], ["O", 0.6766, 0.3454, 0.9661], ["O", 0.2567, 0.8167, 0.8526], ["O", 0.6096, 0.5339, 0.7289], ["Y", 0.1775, 0.5785, 0.7408], ["O", 0.2096, 0.9563, 0.7917], ["O", 0.6659, 0.8297, 0.9616], ["Y", 0.9287, 0.3412, 0.68], ["O", 0.0357, 0.5048, 0.9647], ["O", 0.9741, 0.1932, 0.7917], ["Y", 0.098, 0.2949, 0.8633], ["O", 0.3288, 0.16, 0.6439], ["O", 0.3559, 0.3166, 0.6943], ["Y", 0.2743, 0.026, 0.8662], ["Y", 0.043, 0.6252, 0.8679], ["O", 0.1313, 0.1105, 0.7442], ["O", 0.8672, 0.1004, 0.8739], ["Y", 0.2897, 0.8057, 0.8033], ["O", 0.2342, 0.6454, 0.9021], ["O", 0.9422, 0.6222, 0.9083], ["O", 0.37, 0.0344, 0.7051], ["Y", 0.4235, 0.5514, 0.8039], ["O", 0.8001, 0.8339, 0.9092], ["O", 0.9407, 0.7316, 0.8463], ["O", 0.1681, 0.3202, 0.9628], ["O", 0.5538, 0.2589, 0.7545], ["O", 0.6674, 0.3294, 0.642], ["O", 0.5945, 0.4194, 0.909], ["O", 0.8823, 0.921, 0.8159], ["O", 0.7845, 0.4628, 0.7933], ["Y", 0.9632, 0.6615, 0.6712], ["O", 0.6921, 0.1624, 0.8144], ["O", 0.5102, 0.9961, 0.6446], ["O", 0.1475, 0.1289, 0.8465], ["O", 0.5116, 0.788, 0.6955], ["Y", 0.7057, 0.9973, 0.6743], ["O", 0.4855, 0.7987, 0.8209], ["O", 0.4797, 0.6059, 0.8997], ["O", 0.8232, 0.6821, 0.6417], ["Y", 0.3927, 0.3379, 0.7424], ["Y", 0.4666, 0.4207, 0.8715], ["Y", 0.1287, 0.1085, 0.7984], ["Y", 0.7843, 0.4874, 0.7425], ["O", 0.9972, 0.999, 0.643], ["Y", 0.7121, 0.9573, 0.8005], ["O", 0.3099, 0.4886, 0.8469], ["O", 0.3425, 0.6875, 0.9638], ["O", 0.9546, 0.3938, 0.8515], ["Y", 0.9444, 0.1652, 0.7429], ["O", 0.3561, 0.313, 0.7916], ["O", 0.0889, 0.9813, 0.8982], ["O", 0.9344, 0.7208, 0.7572], ["Y", 0.9156, 0.9189, 0.8658], ["O", 0.1647, 0.8236, 0.6438], ["O", 0.5868, 0.5098, 0.8283], ["O", 0.3439, 0.8427, 0.7547], ["O", 0.5456, 0.9325, 0.8956], ["Y", 0.5376, 0.0565, 0.738], ["O", 0.0057, 0.9981, 0.9624], ["Y", 0.5312, 0.2111, 0.9316], ["O", 0.8374, 0.1716, 0.9621], ["Y", 0.4169, 0.7318, 0.8693], ["Y", 0.3418, 0.8488, 0.9323], ["O", 0.1551, 0.4563, 0.6998], ["O", 0.3329, 0.6706, 0.6435], ["O", 0.4737, 0.5023, 0.9631], ["Y", 0.2878, 0.5092, 0.9331], ["Y", 0.9344, 0.3765, 0.8002], ["O", 0.3539, 0.1804, 0.9642], ["Y", 0.7074, 0.17, 0.8649], ["O", 0.8257, 0.6487, 0.9633], ["Y", 0.1869, 0.1546, 0.9345], ["Y", 0.7375, 0.0054, 0.9272], ["Y", 0.6444, 0.6269, 0.9316], ["Y", 0.5131, 0.2393, 0.6762], ["O", 0.1717, 0.3354, 0.6443], ["O", 0.4994, 0.505, 0.6426], ["O", 0.5144, 0.0119, 0.9616], ["Y", 0.3302, 0.8411, 0.6769], ["O", 0.3687, 0.5444, 0.7513], ["O", 0.3418, 0.0386, 0.9114], ["O", 0.6731, 0.1512, 0.6977], ["O", 0.8327, 0.1699, 0.6422], ["O", 0.7106, 0.9865, 0.7508], ["Y", 0.1407, 0.1569, 0.6742], ["Y", 0.1543, 0.8973, 0.7436], ["O", 0.7334, 0.2336, 0.9105], ["O", 0.9318, 0.1275, 0.6947], ["Y", 0.8183, 0.688, 0.8045], ["O", 0.1559, 0.5785, 0.7923], ["O", 0.8376, 0.471, 0.6971], ["Y", 0.9866, 0.815, 0.933], ["O", 0.4885, 0.2131, 0.8538], ["O", 0.2383, 0.3207, 0.9008], ["O", 0.1685, 0.8372, 0.9623], ["Y", 0.5626, 0.2999, 0.8072], ["O", 0.6404, 0.7224, 0.7842], ["Y", 0.3609, 0.5217, 0.6748], ["O", 0.1377, 0.7356, 0.7073], ["O", 0.9955, 0.506, 0.6433], ["O", 0.9467, 0.3782, 0.7483], ["Y", 0.5867, 0.7194, 0.7384]]}, "structure_after_r2scan": {"lattice_angstrom": [[9.228, 5.328, 0.0], [-9.228, 5.328, 0.0], [0.0, 0.0, 45.175]], "sites_fractional": [["Si", 0.9978, 0.5007, 0.6072], ["Si", 0.1652, 0.8316, 0.6076], ["Si", 0.9995, 0.9965, 0.6078], ["Si", 0.1656, 0.3326, 0.6077], ["Si", 0.3289, 0.6635, 0.6075], ["Si", 0.3314, 0.1649, 0.6078], ["Si", 0.497, 0.4975, 0.6076], ["Si", 0.6649, 0.8309, 0.5981], ["Si", 0.5021, 0.0024, 0.6081], ["Si", 0.6662, 0.3338, 0.6072], ["Si", 0.8309, 0.6683, 0.6067], ["Si", 0.8316, 0.1693, 0.6066], ["C", 0.1654, 0.666, 0.5931], ["C", 0.3336, 0.9987, 0.594], ["C", 0.1648, 0.1656, 0.5935], ["C", 0.3314, 0.4993, 0.5933], ["C", 0.4975, 0.8326, 0.5935], ["C", 0.4981, 0.3321, 0.5933], ["C", 0.6634, 0.6638, 0.592], ["C", 0.8329, 0.0002, 0.5932], ["C", 0.6654, 0.1662, 0.5927], ["C", 0.832, 0.5011, 0.593], ["C", 1.0, 0.833, 0.5928], ["C", 0.9997, 0.3339, 0.5934], ["Si", 0.1658, 0.6659, 0.5513], ["Si", 0.3336, 0.0002, 0.5517], ["Si", 0.1669, 0.1665, 0.5515], ["Si", 0.3322, 0.4991, 0.5514], ["Si", 0.4988, 0.8331, 0.5503], ["Si", 0.4991, 0.3327, 0.5515], ["Si", 0.6659, 0.6651, 0.5499], ["Si", 0.8339, 0.0005, 0.5502], ["Si", 0.666, 0.167, 0.5512], ["Si", 0.8335, 0.5002, 0.5513], ["Si", 0.0009, 0.8333, 0.5513], ["Si", 0.0001, 0.334, 0.5514], ["C", 0.1667, 0.5, 0.5371], ["C", 0.3333, 0.8333, 0.5371], ["C", 0.1667, 1.0, 0.5371], ["C", 0.3333, 0.3333, 0.5371], ["C", 0.5, 0.6667, 0.5371], ["C", 0.5, 0.1667, 0.5371], ["C", 0.6667, 0.5, 0.5371], ["C", 0.8333, 0.8333, 0.5371], ["C", 0.6667, 1.0, 0.5371], ["C", 0.8333, 0.3333, 0.5371], ["C", 0.0, 0.6667, 0.5371], ["C", 0.0, 0.1667, 0.5371], ["Si", 0.1667, 0.5, 0.4952], ["Si", 0.3333, 0.8333, 0.4952], ["Si", 0.1667, 1.0, 0.4952], ["Si", 0.3333, 0.3333, 0.4952], ["Si", 0.5, 0.6667, 0.4952], ["Si", 0.5, 0.1667, 0.4952], ["Si", 0.6667, 0.5, 0.4952], ["Si", 0.8333, 0.8333, 0.4952], ["Si", 0.6667, 1.0, 0.4952], ["Si", 0.8333, 0.3333, 0.4952], ["Si", 0.0, 0.6667, 0.4952], ["Si", 0.0, 0.1667, 0.4952], ["C", 0.1667, 0.6667, 0.4812], ["C", 0.3333, 0.0, 0.4812], ["C", 0.1667, 0.1667, 0.4812], ["C", 0.3333, 0.5, 0.4812], ["C", 0.5, 0.8333, 0.4812], ["C", 0.5, 0.3333, 0.4812], ["C", 0.6667, 0.6667, 0.4812], ["C", 0.8333, 0.0, 0.4812], ["C", 0.6667, 0.1667, 0.4812], ["C", 0.8333, 0.5, 0.4812], ["C", 0.0, 0.8333, 0.4812], ["C", 0.0, 0.3333, 0.4812], ["Si", 0.1667, 0.6667, 0.4394], ["Si", 0.3333, 0.0, 0.4394], ["Si", 0.1667, 0.1667, 0.4394], ["Si", 0.3333, 0.5, 0.4394], ["Si", 0.5, 0.8333, 0.4394], ["Si", 0.5, 0.3333, 0.4394], ["Si", 0.6667, 0.6667, 0.4394], ["Si", 0.8333, 0.0, 0.4394], ["Si", 0.6667, 0.1667, 0.4394], ["Si", 0.8333, 0.5, 0.4394], ["Si", 0.0, 0.8333, 0.4394], ["Si", 0.0, 0.3333, 0.4394], ["C", 1.0, 0.5, 0.4256], ["C", 0.1667, 0.8333, 0.4256], ["C", 0.0, 0.0, 0.4256], ["C", 0.1667, 0.3333, 0.4256], ["C", 0.3333, 0.6667, 0.4256], ["C", 0.3333, 0.1667, 0.4256], ["C", 0.5, 0.5, 0.4256], ["C", 0.6667, 0.8333, 0.4256], ["C", 0.5, 1.0, 0.4256], ["C", 0.6667, 0.3333, 0.4256], ["C", 0.8333, 0.6667, 0.4256], ["C", 0.8333, 0.1667, 0.4256], ["Si", 1.0, 0.5, 0.3837], ["Si", 0.1667, 0.8333, 0.3837], ["Si", 0.0, 0.0, 0.3837], ["Si", 0.1667, 0.3333, 0.3837], ["Si", 0.3333, 0.6667, 0.3837], ["Si", 0.3333, 0.1667, 0.3837], ["Si", 0.5, 0.5, 0.3837], ["Si", 0.6667, 0.8333, 0.3837], ["Si", 0.5, 1.0, 0.3837], ["Si", 0.6667, 0.3333, 0.3837], ["Si", 0.8333, 0.6667, 0.3837], ["Si", 0.8333, 0.1667, 0.3837], ["C", 0.1667, 0.6667, 0.3697], ["C", 0.3333, 0.0, 0.3697], ["C", 0.1667, 0.1667, 0.3697], ["C", 0.3333, 0.5, 0.3697], ["C", 0.5, 0.8333, 0.3697], ["C", 0.5, 0.3333, 0.3697], ["C", 0.6667, 0.6667, 0.3697], ["C", 0.8333, 0.0, 0.3697], ["C", 0.6667, 0.1667, 0.3697], ["C", 0.8333, 0.5, 0.3697], ["C", 0.0, 0.8333, 0.3697], ["C", 0.0, 0.3333, 0.3697], ["H", 0.1667, 0.6667, 0.346], ["H", 0.3333, 0.0, 0.346], ["H", 0.1667, 0.1667, 0.346], ["H", 0.3333, 0.5, 0.346], ["H", 0.5, 0.8333, 0.346], ["H", 0.5, 0.3333, 0.346], ["H", 0.6667, 0.6667, 0.346], ["H", 0.8333, 0.0, 0.346], ["H", 0.6667, 0.1667, 0.346], ["H", 0.8333, 0.5, 0.346], ["H", 0.0, 0.8333, 0.346], ["H", 0.0, 0.3333, 0.346], ["Si", 0.0095, 0.5012, 0.0004], ["Si", 0.1676, 0.8342, 0.9995], ["Si", 0.9999, 0.9995, 0.9994], ["Si", 0.1655, 0.3301, 0.9996], ["Si", 0.3361, 0.6717, 0.0004], ["Si", 0.3385, 0.1693, 0.0006], ["Si", 0.4939, 0.4996, 0.9995], ["Si", 0.6673, 0.8329, 0.9985], ["Si", 0.5048, 0.0033, 0.999], ["Si", 0.6695, 0.3357, 0.0021], ["Si", 0.8312, 0.6615, 0.0001], ["Si", 0.8353, 0.1679, 0.9985], ["C", 0.1701, 0.6707, 0.0142], ["C", 0.3358, 0.0005, 0.0132], ["C", 0.1682, 0.1652, 0.0135], ["C", 0.33, 0.5005, 0.0137], ["C", 0.5037, 0.8364, 0.0134], ["C", 0.5016, 0.3369, 0.0142], ["C", 0.6654, 0.6651, 0.0129], ["C", 0.8339, 0.9999, 0.0128], ["C", 0.6687, 0.1675, 0.0138], ["C", 0.8391, 0.5009, 0.0142], ["C", 0.9989, 0.8318, 0.0129], ["C", 0.0013, 0.3315, 0.0139], ["Si", 0.1673, 0.6675, 0.0558], ["Si", 0.3338, 0.9997, 0.0553], ["Si", 0.1666, 0.1663, 0.0555], ["Si", 0.3323, 0.5, 0.0555], ["Si", 0.5009, 0.8342, 0.0553], ["Si", 0.5, 0.3342, 0.0558], ["Si", 0.6662, 0.6663, 0.0552], ["Si", 0.8332, 0.9999, 0.055], ["Si", 0.667, 0.1662, 0.0555], ["Si", 0.8347, 0.5003, 0.0558], ["Si", 0.9996, 0.8329, 0.0553], ["Si", 1.0, 0.3325, 0.0555], ["C", 0.1667, 0.5, 0.0696], ["C", 0.3333, 0.8333, 0.0696], ["C", 0.1667, 1.0, 0.0696], ["C", 0.3333, 0.3333, 0.0696], ["C", 0.5, 0.6667, 0.0696], ["C", 0.5, 0.1667, 0.0696], ["C", 0.6667, 0.5, 0.0696], ["C", 0.8333, 0.8333, 0.0696], ["C", 0.6667, 1.0, 0.0696], ["C", 0.8333, 0.3333, 0.0696], ["C", 0.0, 0.6667, 0.0696], ["C", 0.0, 0.1667, 0.0696], ["Si", 0.1667, 0.5, 0.1115], ["Si", 0.3333, 0.8333, 0.1115], ["Si", 0.1667, 1.0, 0.1115], ["Si", 0.3333, 0.3333, 0.1115], ["Si", 0.5, 0.6667, 0.1115], ["Si", 0.5, 0.1667, 0.1115], ["Si", 0.6667, 0.5, 0.1115], ["Si", 0.8333, 0.8333, 0.1115], ["Si", 0.6667, 1.0, 0.1115], ["Si", 0.8333, 0.3333, 0.1115], ["Si", 0.0, 0.6667, 0.1115], ["Si", 0.0, 0.1667, 0.1115], ["C", 0.1667, 0.6667, 0.1254], ["C", 0.3333, 0.0, 0.1254], ["C", 0.1667, 0.1667, 0.1254], ["C", 0.3333, 0.5, 0.1254], ["C", 0.5, 0.8333, 0.1254], ["C", 0.5, 0.3333, 0.1254], ["C", 0.6667, 0.6667, 0.1254], ["C", 0.8333, 0.0, 0.1254], ["C", 0.6667, 0.1667, 0.1254], ["C", 0.8333, 0.5, 0.1254], ["C", 0.0, 0.8333, 0.1254], ["C", 0.0, 0.3333, 0.1254], ["Si", 0.1667, 0.6667, 0.1672], ["Si", 0.3333, 0.0, 0.1672], ["Si", 0.1667, 0.1667, 0.1672], ["Si", 0.3333, 0.5, 0.1672], ["Si", 0.5, 0.8333, 0.1672], ["Si", 0.5, 0.3333, 0.1672], ["Si", 0.6667, 0.6667, 0.1672], ["Si", 0.8333, 0.0, 0.1672], ["Si", 0.6667, 0.1667, 0.1672], ["Si", 0.8333, 0.5, 0.1672], ["Si", 0.0, 0.8333, 0.1672], ["Si", 0.0, 0.3333, 0.1672], ["C", 1.0, 0.5, 0.181], ["C", 0.1667, 0.8333, 0.181], ["C", 0.0, 0.0, 0.181], ["C", 0.1667, 0.3333, 0.181], ["C", 0.3333, 0.6667, 0.181], ["C", 0.3333, 0.1667, 0.181], ["C", 0.5, 0.5, 0.181], ["C", 0.6667, 0.8333, 0.181], ["C", 0.5, 1.0, 0.181], ["C", 0.6667, 0.3333, 0.181], ["C", 0.8333, 0.6667, 0.181], ["C", 0.8333, 0.1667, 0.181], ["Si", 1.0, 0.5, 0.2229], ["Si", 0.1667, 0.8333, 0.2229], ["Si", 0.0, 0.0, 0.2229], ["Si", 0.1667, 0.3333, 0.2229], ["Si", 0.3333, 0.6667, 0.2229], ["Si", 0.3333, 0.1667, 0.2229], ["Si", 0.5, 0.5, 0.2229], ["Si", 0.6667, 0.8333, 0.2229], ["Si", 0.5, 1.0, 0.2229], ["Si", 0.6667, 0.3333, 0.2229], ["Si", 0.8333, 0.6667, 0.2229], ["Si", 0.8333, 0.1667, 0.2229], ["C", 0.1667, 0.6667, 0.2369], ["C", 0.3333, 0.0, 0.2369], ["C", 0.1667, 0.1667, 0.2369], ["C", 0.3333, 0.5, 0.2369], ["C", 0.5, 0.8333, 0.2369], ["C", 0.5, 0.3333, 0.2369], ["C", 0.6667, 0.6667, 0.2369], ["C", 0.8333, 0.0, 0.2369], ["C", 0.6667, 0.1667, 0.2369], ["C", 0.8333, 0.5, 0.2369], ["C", 0.0, 0.8333, 0.2369], ["C", 0.0, 0.3333, 0.2369], ["H", 0.1667, 0.6667, 0.2606], ["H", 0.3333, 0.0, 0.2606], ["H", 0.1667, 0.1667, 0.2606], ["H", 0.3333, 0.5, 0.2606], ["H", 0.5, 0.8333, 0.2606], ["H", 0.5, 0.3333, 0.2606], ["H", 0.6667, 0.6667, 0.2606], ["H", 0.8333, 0.0, 0.2606], ["H", 0.6667, 0.1667, 0.2606], ["H", 0.8333, 0.5, 0.2606], ["H", 0.0, 0.8333, 0.2606], ["H", 0.0, 0.3333, 0.2606], ["Y", 0.8565, 0.4365, 0.9364], ["O", 0.6742, 0.3433, 0.9661], ["O", 0.2545, 0.8159, 0.8529], ["O", 0.6046, 0.5351, 0.7306], ["Y", 0.1704, 0.5771, 0.7408], ["O", 0.2103, 0.958, 0.7916], ["O", 0.6656, 0.8283, 0.962], ["Y", 0.9223, 0.3378, 0.6798], ["O", 0.031, 0.5036, 0.9647], ["O", 0.9708, 0.1928, 0.7919], ["Y", 0.0981, 0.2945, 0.8626], ["O", 0.3254, 0.1584, 0.6441], ["O", 0.3518, 0.3154, 0.6947], ["Y", 0.2726, 0.0258, 0.8663], ["Y", 0.0402, 0.6245, 0.8677], ["O", 0.1266, 0.1077, 0.7448], ["O", 0.8666, 0.1012, 0.8734], ["Y", 0.2867, 0.8043, 0.8036], ["O", 0.2263, 0.6399, 0.9022], ["O", 0.9399, 0.6235, 0.9077], ["O", 0.3669, 0.0329, 0.7053], ["Y", 0.4235, 0.5526, 0.8044], ["O", 0.7985, 0.8333, 0.9092], ["O", 0.9392, 0.7316, 0.846], ["O", 0.1672, 0.3192, 0.963], ["O", 0.5485, 0.2583, 0.7544], ["O", 0.6666, 0.3276, 0.6427], ["O", 0.5899, 0.4172, 0.9096], ["O", 0.8802, 0.921, 0.8159], ["O", 0.7782, 0.4619, 0.7933], ["Y", 0.9621, 0.6591, 0.6709], ["O", 0.6879, 0.1631, 0.8142], ["O", 0.5088, 0.9942, 0.6447], ["O", 0.1459, 0.1279, 0.8464], ["O", 0.5078, 0.7901, 0.696], ["Y", 0.7001, 0.9972, 0.6745], ["O", 0.4828, 0.7973, 0.8214], ["O", 0.475, 0.6034, 0.9001], ["O", 0.8207, 0.6784, 0.6419], ["Y", 0.3882, 0.339, 0.7427], ["Y", 0.464, 0.4204, 0.872], ["Y", 0.1243, 0.1059, 0.7983], ["Y", 0.7791, 0.4864, 0.7426], ["O", 0.9938, 0.996, 0.6435], ["Y", 0.7098, 0.9582, 0.8009], ["O", 0.3066, 0.489, 0.847], ["O", 0.3398, 0.6849, 0.964], ["O", 0.947, 0.3904, 0.8517], ["Y", 0.9407, 0.1652, 0.743], ["O", 0.3526, 0.313, 0.7919], ["O", 0.086, 0.9798, 0.8981], ["O", 0.936, 0.7189, 0.7574], ["Y", 0.9134, 0.9179, 0.8661], ["O", 0.1625, 0.8224, 0.644], ["O", 0.5846, 0.5113, 0.8286], ["O", 0.3422, 0.842, 0.7551], ["O", 0.5363, 0.9211, 0.8982], ["Y", 0.5345, 0.0563, 0.7381], ["O", 0.0048, 0.9973, 0.9626], ["Y", 0.5288, 0.2073, 0.9319], ["O", 0.8343, 0.168, 0.9625], ["Y", 0.4115, 0.7297, 0.8699], ["Y", 0.3391, 0.8462, 0.9328], ["O", 0.1485, 0.4474, 0.7008], ["O", 0.3314, 0.6702, 0.6437], ["O", 0.4726, 0.5019, 0.9634], ["Y", 0.284, 0.5067, 0.9335], ["Y", 0.9277, 0.375, 0.7998], ["O", 0.3519, 0.1783, 0.9644], ["Y", 0.7199, 0.1852, 0.8644], ["O", 0.8239, 0.647, 0.9632], ["Y", 0.1852, 0.1531, 0.9347], ["Y", 0.7335, 0.0029, 0.928], ["Y", 0.6415, 0.6274, 0.9319], ["Y", 0.5075, 0.2384, 0.6759], ["O", 0.1695, 0.3349, 0.6445], ["O", 0.4982, 0.5038, 0.6431], ["O", 0.5103, 0.0096, 0.962], ["Y", 0.328, 0.8407, 0.6764], ["O", 0.3624, 0.5445, 0.7524], ["O", 0.337, 0.0365, 0.9117], ["O", 0.6706, 0.1518, 0.698], ["O", 0.8305, 0.1669, 0.6425], ["O", 0.7065, 0.9877, 0.7515], ["Y", 0.1361, 0.1567, 0.6741], ["Y", 0.1551, 0.8979, 0.7436], ["O", 0.7321, 0.2324, 0.9107], ["O", 0.9251, 0.1231, 0.6951], ["Y", 0.8165, 0.6885, 0.8043], ["O", 0.1456, 0.5793, 0.7925], ["O", 0.8369, 0.4713, 0.6976], ["Y", 0.9855, 0.8143, 0.9334], ["O", 0.4849, 0.2155, 0.8539], ["O", 0.2334, 0.318, 0.9007], ["O", 0.1664, 0.8364, 0.9627], ["Y", 0.5562, 0.2994, 0.8072], ["O", 0.639, 0.7245, 0.7844], ["Y", 0.3541, 0.5177, 0.6741], ["O", 0.1371, 0.7334, 0.7075], ["O", 0.9947, 0.504, 0.6437], ["O", 0.9398, 0.3757, 0.7488], ["Y", 0.5783, 0.7197, 0.739]]}, "definitions": "The barrier for holes is the channel's valence edge less the insulator's, and that for electrons is the insulator's conduction edge less the channel's. By our own rule, the glass's valence edge passes over one filled level for every 20 anions, which in oxides usually puts it 0.2 to 0.7 eV under the highest, and with nitrogen can put it further. Its conduction edge passes over up to as many empty levels that are spread over fewer than ten atoms.", "notes_on_the_results": {"known_limit": "Against 12 measured cases on GaN and SiC, ten of this method's conduction edges were within about 0.8 eV, as often high as low. MgO's was about 3 eV too low, and that of an oxide of Al and Ti 1.5 eV too high. So a change in the barrier for electrons between insulators was no better than predicting none. "}, "run_times": ["r²SCAN and HSE06 on the channel's crystal (8 atoms): 8 s on 16 vCPUs (Intel Xeon).", "melt, quench and vibrations of the glass with PET-MAD, 6 runs (100 atoms): 794 to 1,457 s each on 4 vCPUs (AMD EPYC, Intel Xeon).", "r²SCAN relaxation of the glass in the DFT code, 6 runs (100 atoms): 71 to 793 s each on 16 vCPUs (AMD EPYC, Intel Xeon).", "levels of the glass in the DFT code, once with HSE06 and twice with dielectric-dependent PBE0, 6 runs (100 atoms): 268 to 374 s each on 16 vCPUs (AMD EPYC, Intel Xeon).", "melt and quench of the insulator on the channel with PET-MAD, 10 runs (270 atoms): 804 to 2,612 s each on 16 vCPUs (AMD EPYC, Intel Xeon).", "r²SCAN relaxation of the stack in the DFT code, 10 runs (366 atoms): 204 to 384 s each on 16 vCPUs (AMD EPYC, Intel Xeon)."]}